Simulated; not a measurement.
{"formula": "NiPd4", "space_group": "R-3m", "property": "band gap", "method": {"name": "HSE06, without phonons or spin–orbit coupling", "program": "dft", "known_error": "In our tests HSE06 closed several narrow gaps, of up to 0.3 eV, and an optical one of 0.75 eV. A zero can also be false where the real crystal has a lower symmetry."}, "notes": ["The remaining notes are on the crystal's structure and ground state.", "r²SCAN can give a metal moments that are too large, or that the real one lacks, and can choose the wrong order."], "caution": "The crystal's structure or ground state is in some doubt; see the notes after the results.", "values": {"band_gap_eV": 0.0}, "structure": {"cell": {"a": 2.738, "c": 32.962}, "sites": [["Ni", "3a", 0, 0, 0], ["Pd", "6c", 0, 0, 0.2015], ["Pd", "6c", 0, 0, 0.395]], "relaxed_in": "r²SCAN", "starting_structure": "a calculated one from the Alexandria database"}, "ground_state": {"method": "r²SCAN", "program": "dft", "energy_above_hull_meV_per_atom": 7, "band_gap_eV": 0.0, "magnetic_order": "ferromagnetic", "kind_of_order_is_decided_in_this_method": false}, "notes_on_the_results": {"notes": ["Neither spin has a gap at the Fermi level in HSE06.", "The remaining notes are on the crystal's structure and ground state.", "Another structure of this formula, one from Alexandria in space group I4/mmm, lies 5 meV per atom below the crystal.", "The magnetic order is undecided, since the lowest states are too close to rank with confidence."]}, "run_times": {"this_property": ["HSE06 single point with band energies (5 atoms, 200 k-points, bands at 3 k-points, spin-polarised): 87 s on 16 vCPUs (AMD EPYC).", "HSE06 single point (5 atoms, 200 k-points, spin-polarised): 40 s on 16 vCPUs (AMD EPYC).", "Together these used 34 vCPU-minutes."]}}